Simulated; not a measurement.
{"formula": "TaON", "space_group": "C2/m", "property": "effective masses", "method": {"name": "r²SCAN without spin–orbit coupling or phonons, as the bare bands' conductivity masses, averaged over each edge's carriers at 300 K", "program": "The DFT code and BoltzTraP2 26.3.1", "known_error": "In our tests against HSE06 with spin–orbit coupling, r²SCAN's mean masses were 8% off for the electrons of 12 semiconductors and 13% off for the holes of nine, which were mostly too light."}, "notes": ["A carrier's mass is the harmonic mean over directions.", "The distance to the next band is the least at one k-point, among the states within 0.1 eV of the edge.", "Coordinates of k are in the reciprocal axes of the conventional cell.", "The remaining notes are on the crystal's structure and ground state.", "A real form can lie above another if it is made at high pressure or temperature. DFT can also misrank two forms, as r²SCAN puts rutile above anatase, and hcp Co above bcc.", "The gap in r²SCAN is typically 20 to 30% too narrow, by our tests."], "structure": {"cell": {"a": 13.062, "b": 3.857, "c": 6.722, "beta": 107.68}, "sites": [["Ta", "4i", 0.1023, 0, 0.2078], ["Ta", "4i", 0.1885, 0, 0.8049], ["O", "4i", 0.1403, 0, 0.5065], ["O", "4i", 0.3649, 0, 0.7893], ["N", "4i", 0.0543, 0, 0.863], ["N", "4i", 0.2586, 0, 0.1476]], "relaxed_in": "r²SCAN", "starting_structure": "a measured one from the Crystallography Open Database"}, "values": {"electron_mass_mₑ": 1.2, "electron_masses_by_direction_mₑ": {"along b": 0.63, "at 21° from the normal to the ab plane": 1.4, "at 21° from a": 5.4}, "electron_density_of_states_mass_mₑ": 2.6, "effective_density_of_conduction_states_at_300_K_per_cm3": 1e+20, "conduction_bottom_at": "near k = (0.21, 0, 0.21)", "distance_to_the_next_conduction_band_eV": 0.3, "hole_mass_mₑ": 2.3, "hole_masses_by_direction_mₑ": {"along b": 1.3, "at 2° from c": 2.4, "at 2° from the normal to the bc plane": 10}, "hole_density_of_states_mass_mₑ": 4.8, "effective_density_of_valence_states_at_300_K_per_cm3": 2.6e+20, "valence_top_at": "near k = (0, 0.33, 0)", "distance_to_the_next_valence_band_eV": 0.31}, "ground_state": {"method": "r²SCAN", "program": "dft", "energy_above_hull_meV_per_atom": 42, "magnetic_order": "none"}, "notes_on_the_results": {"notes": ["The remaining notes are on the crystal's structure and ground state.", "The crystal lies 42 meV per atom above another structure of this formula, a measured one (COD 1525454) in space group P2_1/c."]}, "run_times": {"this_property": ["r²SCAN single point with band energies, 5 runs (12 atoms, 72 k-points): from 6 s (bands at 112 k-points) to 14 s (bands at 320 k-points) on 16 vCPUs (AMD EPYC), summing to 53 s.", "r²SCAN single point with band energies (12 atoms, 72 k-points, bands at 1 k-point): 5 s on 4 vCPUs (Intel Xeon).", "BoltzTraP2, band interpolation and Boltzmann transport (12 atoms, 4 bands, 643 irreducible k-points): 9 s on 4 vCPUs (AMD EPYC).", "Together these used 15 vCPU-minutes."]}}